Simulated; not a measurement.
{"formula": "Na2FeCl4", "space_group": "Pbam", "property": "band gap and magnetic moments under pressure", "method": {"name": "r²SCAN+U (U = 2.5 eV on Fe), from cells of slightly less and more volume with the shape and atoms relaxed, at 0 K", "program": "dft", "known_error": "In our tests of r²SCAN on nine mostly stiff crystals without moments, the gap's dE/d ln V was on average 1.0 eV from the measured one and its dE/dP 7 meV per GPa, though a soft crystal's error per GPa can be many times that, and those tests say nothing of a magnet's slopes."}, "notes": ["The remaining notes are on the crystal's structure and ground state.", "In our tests on five chlorides and bromides, the gap in r²SCAN with a U was up to 1.5 eV too narrow.", "r²SCAN+U can choose the wrong magnetic order, or give one to a crystal that really has none."], "caution": "Some of these results are doubtful; see the notes after them.", "structure": {"cell": {"a": 6.878, "b": 11.706, "c": 3.827}, "sites": [["Na", "4g", 0.0847, 0.3215, 0], ["Fe", "2b", 0, 0, 0.5], ["Cl", "4g", 0.2357, 0.0459, 0], ["Cl", "4h", 0.1209, 0.805, 0.5]], "relaxed_in": "r²SCAN+U (U = 2.5 eV on Fe)", "starting_structure": "a calculated one from the Materials Project"}, "values": {"gap_slope_with_pressure_meV_per_GPa": -17.7, "gap_slope_with_log_volume_eV": 0.55, "least_direct_gap_slope_with_log_volume_eV": 0.48, "log_moment_slope_with_log_volume": 0.01, "hydrostatic_bulk_modulus_GPa": 31.2}, "ground_state": {"method": "r²SCAN+U", "program": "dft", "energy_above_hull_meV_per_atom": 4, "band_gap_eV": 3.51, "magnetic_order": "antiferromagnetic"}, "notes_on_the_results": {"notes": ["With 2% less and more volume (steps of 0.02 in ln V), and the shape and atoms relaxed, in the same magnetic order, the pressure changes by +0.65 and −0.60 GPa, which is a bulk modulus of 31.2 GPa. Each 1% of volume changes a by 0.29%, b by 0.41% and c by 0.30%.", "The r²SCAN+U gap changes by −11 meV when squeezed and by +11 meV when stretched, so dE/d ln V is 0.55 eV and dE/dP is −17.7 meV per GPa.", "The least direct gap changes by −10 meV when squeezed and by +10 meV when stretched, so its dE/d ln V is 0.48 eV and its dE/dP is −15.5 meV per GPa.", "The integral of the spin density's size, which is 0.57 μB per atom, changes by −0.01% when squeezed and by +0.01% when stretched, so d ln m/d ln V is 0.01.", "A slope of under 1 eV in the volume is within the method's error, so even its sign is unsure."]}, "run_times": {"this_property": ["r²SCAN+U relaxation in a fixed cell, 6 runs (14 atoms, 120 k-points, spin-polarised): from 25 s (1 step) to 67 s (4 steps) on 16 vCPUs (Intel Xeon), summing to 4.5 min.", "r²SCAN+U single point with band energies, 3 runs (14 atoms, 120 k-points, spin-polarised): from 21 s (bands at 48 k-points) to 29 s (bands at 44 k-points) on 16 vCPUs (Intel Xeon), summing to 78 s.", "Together these used 93 vCPU-minutes."]}}